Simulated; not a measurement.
{"film": "amorphous InGaZnO₄ of low density (5.24 g/cm³)", "defect": "one added H", "method": "Plane-wave PAW DFT in VASP 6.6.1, with the potentials In_d, Ga_d_GW, Zn, O and H, at 450 eV, in a periodic amorphous cell of about 72 metal atoms, made self-consistent at the one k-point (¼, ¼, ¼). Each run begins with a rough one in PBEsol, which in a charged cell gives a BRMIX warning, as it starts from neutral atoms. Every run is a single point at a structure that r²SCAN relaxed in our DFT code, in a cell that a learned potential had quenched. A defect's structure is a minimum from a search about one site. It needn't be the lowest there, nor its charge the stable one. The cell has one defect for about 100 O, and a uniform background cancels any charge. Its O are matched to the perfect film's by the least movement, which also names any vacant site, and a distance from the defect is from the nearest of that site and its H. r²SCAN and LAK are meta-GGAs, and HSE06 is a screened hybrid. A shift is a core electron's binding energy, as XPS sees it, less its element's mean in the perfect cell. An initial-state shift has no hole, and is that of the depth of r²SCAN's 1s level, for the metals too. A shift with the hole comes from the cost in total energy of taking an electron from one atom's O 1s, In 3d, Ga 2p or Zn 2p shell and out of the cell, while the valence electrons relax, without spin, and the atoms and the other core electrons are held. That cost less the 1s level's depth is set against its mean over eight O, or two atoms of that metal, drawn at random from the perfect cell, and the difference is added to the initial-state shift. A defect's cell is aligned with the perfect one on the levels of the half of the atoms that lie furthest from the defect. The atoms described are any hydroxyl's O, the nearest metal to any H on metal and, where electrons are trapped, the nearby metal or pair of metals whose spheres gain most s electrons in r²SCAN. Beside an H, those must also match the metals that hold the electrons in our DFT code. If that leaves no O or no metal, the most changed one is added, which is that within 4 Å whose 1s level the defect moves most, up or down. In, Ga and Zn count as bonded to O within 2.65, 2.35 and 2.5 Å, and to H within 2.45, 2.2 and 2.25, and H to O within 1.3.", "film's_making": "The film is modelled by 8 cubic, periodic and stoichiometric cells of 168 atoms, with no surface and no hydrogen of their own. A learned potential cooled each from a melt, at 10 K/ps from 1,900 to 700 K, in a swollen box that it then released, which left it less dense, with wider voids. r²SCAN relaxed the cells to zero pressure, though a cube keeps a shear stress of about 1 GPa, and aged them: it put a vacancy (neutral, and +2) or a proton at each O, or a hydride beside each metal atom, relaxed, undid that and relaxed again, and kept any form that was over 0.04 eV lower with no O–O or metal–metal bond. A wider search can still find lower ones. A sputtered or ALD film isn't made so, and its structure may differ.", "known_errors": "An initial-state shift can have the wrong sign beside a defect: in our first 450 or so defects, r²SCAN's hole added 0.4 to 1.0 eV at a hydroxyl, and took 0.3 to 1.0 eV from a metal with trapped electrons, 0.2 ± 0.1 from a hydride's metal and 0.1 ± 0.2 from an O beside a vacancy. Beside a charged defect that was alone, with no free carriers, the shifts would be roughly 0.2 eV higher for each positive charge and lower for each negative one, which can be 100% of them, and that isn't added. The few drawn atoms leave the zero of the shifts with a hole unsure by about 0.04 eV, or 8% of a shift of 0.5 eV. In five defects' cells, a cutoff of 600 eV or four k-points moved r²SCAN's shifts by at most 0.01 eV, or 2% of their mean size. Between gases, such shifts were within about 5% of those of PySCF with all electrons, though each metal had only two or three gases. No larger cell was tried, and no second code has repeated a film.", "lab_check": "Against hydroxyls' measured O 1s shifts in eight crystalline hydroxides and oxyhydroxides, r²SCAN's were 14% (0.16 eV) off on average, mostly too small, which passes our bar of 25%. LAK's and HSE06's were 12% off. In amorphous InGaZnO₄, ZnGa₂O₄ and ZnAl₂O₄, seven separations of O 1s from a metal's line, less the same in that metal's own oxide, were 92% (0.23 eV) off in r²SCAN, which misses that bar, though the sources themselves scatter by 0.1 to 0.3 eV. The shifts of metal–metal bonds in GaSe and InSe had the right sign and were 33% too small, but are too few for a test. No shift at a vacancy or a hydride was checked.", "series": "XPS shifts: added H atoms in amorphous InGaZnO₄ of low density (5.24 g/cm³)", "cell": {"name": "cell 1, site 128", "atoms_with_no_defect": "In24 Ga24 Zn24 O96", "side_Å": 13.43, "film's_density_g/cm³": 5.24}, "charge": "−1", "hydrogen_is": "a hydroxyl", "atoms_within_4_Å_of_the_defect_or_described_below,_by_their_numbers_in_this_cell,_xyz_in_Å": "H 168: 0.00 0.00 0.00; O 126: 0.44 0.84 -0.31; O 97: -1.17 -1.03 0.61; Ga 46: 1.49 0.74 -1.82; In 21: -0.92 2.41 0.38; O 132: 1.73 -2.06 0.45; Zn 67: -2.43 0.14 1.37; O 148: -1.24 1.48 2.14; In 12: -0.08 -2.48 1.66; O 88: -2.63 1.50 -0.62; In 22: -2.33 -1.87 -0.89; O 128: 1.91 -0.88 -2.54; O 143: 0.46 -1.18 3.31; O 152: -2.35 -0.73 -2.61; O 104: -0.85 -3.35 -1.06; O 153: 0.61 1.53 -3.24; Zn 70: 2.43 -2.32 -1.45; O 98: 3.05 1.58 -1.37; Zn 63: -0.47 0.61 3.65; O 124: -0.10 3.58 -1.07; Ga 26: -2.72 1.07 -2.43; Ga 41: 3.34 -1.75 1.23; In 3: -2.27 -4.36 2.32", "about_this_form": ["Its H is bonded as at charge +1, and metals nearby trap the two further electrons. Except in Ga-rich films with no In, such forms nearly always lie over their site's form at +1 in HSE06, even with the Fermi level at the conduction edge."], "atoms": [{"line": "O 1s of atom 126", "is": "a hydroxyl's O", "neighbours_(and_how_many_O_each_metal_has)": "Ga at 1.85 Å (4 O), In at 2.18 Å (5 O); H at 0.992 Å", "from_the_defect_Å": 0.99, "in_the_perfect_film": "Ga at 1.83 Å (4 O), In at 2.09 Å (5 O), In at 2.13 Å (5 O)", "moved_from_there_Å": 0.16, "initial-state_shift_in_r²SCAN_eV": 0.06, "of_which_the_change_from_the_perfect_film_eV": 0.5, "shift_with_the_hole_eV": {"r²SCAN": 0.84, "LAK": 0.95, "HSE06": 0.85}}, {"line": "In 3d of atom 3", "is": "a metal with a share of the trapped electrons", "neighbours": "O at 2.08, 2.12 and 2.15 Å; nearest metal In at 2.96 Å", "from_the_defect_Å": 5.43, "in_the_perfect_film": "O at 2.00, 2.06, 2.10, 2.28 and 2.33 Å; nearest metal Ga at 2.89 Å", "moved_from_there_Å": 1.69, "s_electrons_gained_in_r²SCAN": 0.12, "initial-state_shift_in_r²SCAN_eV": 0.01, "of_which_the_change_from_the_perfect_film_eV": -0.35, "shift_with_the_hole_eV": {"r²SCAN": -0.5, "LAK": -0.56, "HSE06": -0.53}}, {"line": "In 3d of atom 12", "is": "a metal with a share of the trapped electrons", "neighbours": "O at 2.09, 2.17, 2.23 and 2.46 Å; nearest metal In at 2.96 Å", "from_the_defect_Å": 2.99, "in_the_perfect_film": "O at 2.04, 2.09, 2.10, 2.10 and 2.42 Å; nearest metal Zn at 3.04 Å", "moved_from_there_Å": 1.89, "s_electrons_gained_in_r²SCAN": 0.07, "initial-state_shift_in_r²SCAN_eV": 0.41, "of_which_the_change_from_the_perfect_film_eV": 0.74, "shift_with_the_hole_eV": {"r²SCAN": -0.08, "LAK": -0.13, "HSE06": -0.12}}], "other_atoms_within_4_Å": {"columns": "the atom (and its neighbours), its distance from the defect in Å, its initial-state shift in r²SCAN, and the change in that from the perfect film, in eV", "rows": ["O 97 (In2Zn) 1.68 -0.29 0.26", "Ga 46 (4 O) 2.47 -0.46 0.28", "In 21 (5 O) 2.60 -0.22 0.06", "O 132 (InGaZn) 2.73 -0.16 -0.11", "Zn 67 (4 O, was 3 O) 2.79 0.23 -0.10", "O 148 (InZn2, was In2Zn2) 2.89 -0.73 -0.41", "O 88 (InGaZn2, was InGaZn) 3.09 0.14 -0.03", "In 22 (5 O) 3.12 -0.36 0.21", "O 128 (GaZn2) 3.30 -0.18 0.22", "O 143 (InGaZn) 3.55 -0.03 0.13", "O 152 (InGaZn) 3.59 0.01 0.10", "O 104 (In2Ga) 3.62 -0.39 0.23", "O 153 (InGa2) 3.63 -0.48 0.10", "Zn 70 (4 O) 3.65 -0.21 0.24", "O 98 (Ga2Zn) 3.70 -0.33 0.22", "Zn 63 (4 O) 3.73 -0.29 -0.05", "O 124 (In2Ga) 3.74 -0.23 0.09", "Ga 26 (4 O) 3.80 0.14 0.10", "Ga 41 (4 O) 3.96 -0.09 0.03"]}, "initial-state_shifts_in_r²SCAN_of_the_cell's_95_O_other_than_a_hydroxyl's": {"mean_change_from_the_perfect_film_of_the_11_within_4_Å_eV": 0.07, "greatest_eV": {"here": 0.71, "at_the_same_sites_in_the_perfect_film": 0.74}, "number_over_+0.8_eV": {"here": 0, "at_the_same_sites_in_the_perfect_film": 0}}, "rough_addition_to_the_shifts_beside_the_defect_if_it_were_alone,_with_no_background_or_free_carriers,_as_a_point_charge_in_the_film's_calculated_static_permittivity_eV": -0.26, "mean_seconds_for_one_hole_on_16_vCPUs,_with_the_last_two_starting_from_r²SCAN's_orbitals": {"the start in PBEsol": 274, "r²SCAN": 431, "LAK": 506, "HSE06": 2441}, "run_times": ["r²SCAN ground state, with core levels and field gradients, in VASP, 2 runs (168 to 169 atoms): 548 to 1,159 s each on 16 vCPUs (AMD EPYC, Intel Xeon).", "single points with a core hole in r²SCAN, then LAK, then HSE06, in VASP, 3 runs (169 atoms): 2,878 to 4,054 s each on 16 vCPUs (AMD EPYC, Intel Xeon).", "LAK ground state, with core levels and field gradients, in VASP (169 atoms): 1,113 s on 16 vCPUs (Intel Xeon).", "HSE06 ground state, with core levels and field gradients, in VASP (169 atoms): 3,752 s on 16 vCPUs (AMD EPYC)."]}